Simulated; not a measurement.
{"formula": "CaMgSe2", "space_group": "R-3m", "property": "elastic stiffness", "method": {"name": "r²SCAN, from the stresses under strains of about 1% with the atoms relaxed, at 0 K", "program": "dft", "known_error": "In our tests of r²SCAN on semiconductors and insulators without moments, the bulk modulus was typically 6% from the measured one (167 crystals), and the shear modulus 4%, mostly too high (57)."}, "notes": ["The constants are the independent ones, in Voigt's notation, with x along a and y in the plane of a and b.", "The first three moduli are a polycrystal's, as Hill's means of Reuss's and Voigt's bounds, and they give the sound speeds and the Debye temperature. The hydrostatic bulk modulus is a single crystal's, in the limit of zero pressure. The minimum conductivity is Cahill's estimate of what vibrations alone would carry in the same solid fully disordered, at high temperature, and isn't the crystal's.", "An elastically stable crystal can still have unstable vibrations.", "The remaining notes are on the crystal's structure and ground state.", "The gap in r²SCAN is typically 20 to 30% too narrow, by our tests."], "values": {"bulk_modulus_GPa": 58.5, "shear_modulus_GPa": 37.3, "young_modulus_GPa": 92.4, "poisson_ratio": 0.24, "elastically_stable": true, "elastic_constants_GPa": {"C11": 106, "C12": 34.6, "C13": 34.0, "C33": 109, "C44": 39.1, "C14": 0.6}, "density_g_per_cm3": 3.98, "hydrostatic_bulk_modulus_GPa": 58.5, "bulk_modulus_bounds_GPa": [58.5, 58.5], "shear_modulus_bounds_GPa": [37.3, 37.4], "universal_anisotropy_index": 0.01, "bulk_over_shear_modulus": 1.57, "young_moduli_along_x_y_z_GPa": [89.5, 89.5, 92.4], "linear_compressibilities_along_x_y_z_per_TPa": [5.75, 5.75, 5.6], "longitudinal_sound_speed_km_per_s": 5.22, "transverse_sound_speed_km_per_s": 3.07, "mean_sound_speed_km_per_s": 3.4, "debye_temperature_K": 355, "minimum_lattice_thermal_conductivity_W_per_m_K": 0.78}, "structure": {"cell": {"a": 4.034, "c": 19.771}, "sites": [["Ca", "3a", 0, 0, 0], ["Mg", "3b", 0, 0, 0.5], ["Se", "6c", 0, 0, 0.2433]], "relaxed_in": "r²SCAN", "starting_structure": "a calculated one from the Alexandria database"}, "ground_state": {"method": "r²SCAN", "program": "dft", "energy_above_hull_meV_per_atom": 27, "magnetic_order": "none"}, "run_times": {"this_property": ["r²SCAN relaxation in a fixed cell for the elastic constants, 4 runs (4 atoms, 196 k-points, 3 steps): 10 to 12 s each on 4 vCPUs (AMD EPYC), summing to 43 s."]}}